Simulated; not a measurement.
{"formula": "Pb8Cd(BO3)6", "space_group": "R-3", "property": "spin–orbit splittings at the band edges", "method": {"name": "r²SCAN with spin–orbit coupling", "program": "dft", "known_error": "In our tests on 11 semiconductors with no atom heavier than tellurium, r²SCAN's split-off energies were typically 5% under the measured ones (in Carrier and Wei, arXiv:cond-mat/0403409), while its gaps are usually too narrow, and its spin splittings have had only one test against measurement (Sakano et al., arXiv:1205.3005)."}, "notes": ["The bands, and so the gap, were made self-consistent with spin–orbit coupling, with no atom moved.", "The crystal has an inversion, which with time reversal keeps every level twofold, so no band's spins are split.", "Coordinates of k are in the reciprocal axes of the conventional cell.", "The remaining notes are on the crystal's structure and ground state.", "The gap in r²SCAN is typically 20 to 30% too narrow, by our tests.", "With spin–orbit coupling a gap in r²SCAN is usually too narrow, so it needn't be nearer the real one than the gap without."], "structure": {"cell": {"a": 9.663, "c": 18.884}, "sites": [["Pb", "6c", 0, 0, 0.1901], ["Pb", "18f", 0.0299, 0.2713, 0.5827], ["Cd", "3a", 0, 0, 0], ["B", "18f", 0.0132, 0.6031, 0.5694], ["O", "18f", 0.0018, 0.4025, 0.1317], ["O", "18f", 0.0323, 0.1953, 0.0778], ["O", "18f", 0.0672, 0.5581, 0.4155]], "relaxed_in": "r²SCAN", "starting_structure": "a calculated one from the Materials Cloud three-dimensional crystals database, as copied in the data set Massive Atomic Diversity"}, "values": {"r²SCAN_gap_without_the_coupling_eV": 3.32, "r²SCAN_gap_with_the_coupling_eV": 3.22, "valence_top_at": "zone-boundary point k = (0, 0, 1.5)", "conduction_bottom_at": "near k = (0.42, 0.17, 0.5)", "valence_spin_splitting_meV": 0, "valence_spin_splitting_coefficient_α_eV_Å": 0, "conduction_spin_splitting_meV": 0, "conduction_spin_splitting_coefficient_α_eV_Å": 0}, "ground_state": {"method": "r²SCAN", "program": "dft", "energy_above_hull_meV_per_atom": 1, "magnetic_order": "none"}, "notes_on_the_results": {"notes": ["Without the coupling, neither edge is a threefold level that lies clear of the other bands, so no split-off energy is given."]}, "run_times": {"this_property": ["r²SCAN+SOC single point with band energies (33 atoms, 3×3×3 k-mesh, with a search for the band edges over many further k-points): 22 s on 16 vCPUs (AMD EPYC)."]}}